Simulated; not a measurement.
{"formula": "YCuO3", "space_group": "P6_3cm", "property": "band gap", "method": {"name": "HSE06, without phonons or spin–orbit coupling", "program": "dft", "known_error": "In our tests HSE06 closed several narrow gaps, of up to 0.3 eV, and an optical one of 0.75 eV. A zero can also be false where the real crystal has a lower symmetry."}, "notes": ["The calculation keeps the crystal's symmetry, so it could miss a gap that needs orbitals or charges to order, or atoms to pair."], "caution": "The crystal's structure or ground state is in some doubt; see the notes after the results.", "structure": {"cell": {"a": 6.195, "c": 10.995}, "sites": [["Y", "2a", 0, 0, 0], ["Y", "4b", "1/3", "2/3", 0.0369], ["Cu", "6c", 0.3335, 0, 0.2719], ["O", "2a", 0, 0, 0.2883], ["O", "4b", "1/3", "2/3", 0.259], ["O", "6c", 0.3138, 0, 0.1085], ["O", "6c", 0.3523, 0, 0.4357]], "relaxed_in": "r²SCAN", "starting_structure": "a calculated one from the Alexandria database"}, "values": {"band_gap_eV": 0.0}, "ground_state": {"method": "r²SCAN", "program": "dft", "energy_above_hull_meV_per_atom": 70, "band_gap_eV": 0.0, "magnetic_order": "none"}, "notes_on_the_results": {"notes": ["The valence and conduction bands overlap, by at least 0.03 eV.", "The remaining notes are on the crystal's structure and ground state.", "Another structure of this formula, one from Alexandria in space group Pbcm, lies 62 meV per atom below the crystal.", "The ground state's bands, in r²SCAN, touch or overlap only slightly, and that functional can close a real gap."]}, "run_times": {"this_property": ["HSE06 single point with band energies (30 atoms, 75 k-points, bands at 5 k-points): 1.9 min on 32 vCPUs (AMD EPYC).", "HSE06 single point (30 atoms, 75 k-points): 62 s on 16 vCPUs (AMD EPYC).", "Together these used 76 vCPU-minutes."]}}